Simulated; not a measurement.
{"formula": "C14H11BrClNO", "space_group": "P-1", "property": "spin–orbit splittings at the band edges", "method": {"name": "r²SCAN with spin–orbit coupling", "program": "dft", "known_error": "In our tests on 11 semiconductors with no atom heavier than tellurium, r²SCAN's split-off energies were typically 5% under the measured ones (in Carrier and Wei, arXiv:cond-mat/0403409), while its gaps are usually too narrow, and its spin splittings have had only one test against measurement (Sakano et al., arXiv:1205.3005)."}, "notes": ["The bands, and so the gap, were made self-consistent with spin–orbit coupling, with no atom moved.", "The crystal has an inversion, which with time reversal keeps every level twofold, so no band's spins are split.", "Coordinates of k are in the reciprocal axes of the conventional cell.", "The remaining notes are on the crystal's structure and ground state.", "In a crystal of molecules, the gap in r²SCAN+rVV10 was typically 35 to 45% narrower than by G₀W₀ in our tests."], "structure": {"cell": {"a": 7.953, "b": 8.452, "c": 11.2, "alpha": 74.21, "beta": 71.5, "gamma": 63.47}, "sites": [["C", "2i", -0.0068, 0.3075, 0.4311], ["C", "2i", 0.0506, 0.7019, 0.7702], ["C", "2i", 0.0785, 0.1215, 0.2354], ["C", "2i", 0.0902, 0.6097, 0.6723], ["C", "2i", 0.1251, 0.1288, 0.4363], ["C", "2i", 0.1714, 0.0328, 0.3363], ["C", "2i", 0.2136, 0.043, 0.5437], ["C", "2i", 0.2448, 0.5, 0.0576], ["C", "2i", 0.3498, 0.4836, 0.2522], ["C", "2i", 0.3553, 0.398, 0.1596], ["C", "2i", 0.4266, 0.8809, 0.7432], ["C", "2i", 0.4358, 0.7951, 0.6491], ["C", "2i", 0.4514, 0.3886, 0.3466], ["C", "2i", 0.4691, 0.2149, 0.1637], ["H", "2i", 0.0413, 0.6209, 0.4917], ["H", "2i", 0.1194, 0.6362, 0.8495], ["H", "2i", 0.0971, 0.5877, 0.097], ["H", "2i", 0.1645, 0.1216, 0.6203], ["H", "2i", 0.2401, 0.4089, 1.0069], ["H", "2i", 0.2661, 0.6264, 0.2501], ["H", "2i", 0.3128, 0.5854, -0.0122], ["H", "2i", 0.3453, 0.8318, 0.4199], ["H", "2i", 0.343, 0.0232, 0.7427], ["H", "2i", 0.4455, 0.4557, 0.4187], ["H", "2i", 0.4743, 0.1455, 0.0932], ["O", "2i", 0.2976, 0.8644, 0.338], ["N", "2i", 0.3433, 0.8814, 0.5478], ["Br", "2i", 0.1344, 0.9971, 0.1013], ["Cl", "2i", 0.2462, 0.3854, 0.6846]], "relaxed_in": "r²SCAN+rVV10", "starting_structure": "a measured one from the Crystallography Open Database"}, "values": {"r²SCAN_gap_without_the_coupling_eV": 2.28, "r²SCAN_gap_with_the_coupling_eV": 2.28, "valence_top_at": "near k = (−0.17, 0.25, 0.33)", "conduction_bottom_at": "Γ", "valence_spin_splitting_meV": 0, "valence_spin_splitting_coefficient_α_eV_Å": 0, "conduction_spin_splitting_meV": 0, "conduction_spin_splitting_coefficient_α_eV_Å": 0}, "ground_state": {"method": "r²SCAN+rVV10", "program": "dft", "energy_above_hull_meV_per_atom": 256, "magnetic_order": "none"}, "notes_on_the_results": {"notes": ["Without the coupling, neither edge is a threefold level that lies clear of the other bands, so no split-off energy is given.", "The remaining notes are on the crystal's structure and ground state.", "Its volume ends 7% smaller than in the measured structure from which it began. The calculation leaves out thermal and zero-point expansion."]}, "run_times": {"this_property": ["r²SCAN single point, 2 runs (58 atoms): 8 s (18 k-points) and 15 s (75 k-points) on 16 vCPUs (AMD EPYC).", "r²SCAN single point with band energies, 2 runs (58 atoms, 18 k-points): 11 s (bands at 53 k-points) and 12 s (bands at 31 k-points) on 16 vCPUs (AMD EPYC).", "r²SCAN+SOC single point with band energies (58 atoms, 18 k-points, with a search for the band edges over many further k-points): 25 s on 16 vCPUs (AMD EPYC).", "Together these used 19 vCPU-minutes."]}}